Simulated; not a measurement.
{"formula": "BaSm2Te4", "space_group": "Pnma", "property": "relaxed structure and formation energy", "method": {"name": "r²SCAN+rVV10", "program": "our DFT code", "known_error": "On compounds with a large volume per atom in our tests, it missed measured formation enthalpies by 0.06 eV per atom and volumes by 1.7% on average. Its competing phases and elements may have used any of our builds. Put on one zero, their energies agreed within 0.13 meV per atom in nine of ten, but about one magnetic run in fifty ended in another state."}, "notes": ["A learned potential took the relaxation's first steps, and DFT finished it. No distortion of lower symmetry was looked for, except any that an order of spins or orbitals brings, so the crystal may be unstable against one.", "The values with spin–orbit coupling rest on a further run, with no atom moved. All the others leave it out. In our tests on six compounds, our DFT code and VASP differed by 0.01 eV per atom on average in the coupling's effect on the formation energy.", "The hull is built from a list of measured and predicted phases of these elements, in the same method. Most of those were relaxed by a learned potential and then loosely by DFT, which in a few left the potential's cell as it was.", "A label such as Sm1 counts that element's sites, in the structure's order.", "The formation energy is relative to bcc Ba, rhombohedral Sm and trigonal Te.", "Our list of phases has no other structure of this formula, so none was compared.", "Sm is calculated as trivalent, with its 4f electrons held in the core, so their moment and levels are left out. Its PAW file is pslibrary's, regenerated with an added f projector that was set by agreement with VASP.", "Holding 4f in the core leaves false steps in formation energy from one lanthanide to the next. The energy above the hull mostly cancels these steps. A frozen 4f shell overstates the lanthanides' contraction. In our r²SCAN tests against measured cells, insulators' volumes were typically 2% too large with Pr or Nd and 1 to 2% too small with Dy to Tm, against 0.5% too large with Y, La or Lu. Sm's empty 4f level may really lie below the conduction band, and narrow the gap.", "Without spin–orbit coupling, a narrow gap in r²SCAN+rVV10 of a compound of Sb, Te, Hg or Tl can be too wide as well as too narrow.", "With spin–orbit coupling a gap in r²SCAN+rVV10 is usually too narrow, so it needn't be nearer the real one than the gap without.", "Its values with spin–orbit coupling are our DFT code's without it, plus the changes that VASP finds in r²SCAN, since our DFT code can't add it with our PAW files that hold 4f electrons in the core."], "structure": {"cell": {"a": 13.785, "b": 4.522, "c": 16.407}, "sites": [["Ba", "4c", 0.24, 0.25, 0.1678], ["Sm", "4c", 0.0638, 0.25, 0.3916], ["Sm", "4c", 0.0802, 0.25, 0.9028], ["Te", "4c", 0.0898, 0.25, 0.5789], ["Te", "4c", 0.2936, 0.25, 0.8329], ["Te", "4c", 0.369, 0.25, 0.5287], ["Te", "4c", 0.4751, 0.25, 0.2835]], "relaxed_in": "r²SCAN+rVV10", "before_relaxation": {"source": "a measured one from the Crystallography Open Database", "space_group": "Pnma", "cell": {"a": 13.688, "b": 4.515, "c": 16.343}, "sites": [["Ba", "4c", 0.2414, 0.25, 0.1666], ["Sm", "4c", 0.0657, 0.25, 0.3917], ["Sm", "4c", 0.0794, 0.25, 0.9022], ["Te", "4c", 0.0881, 0.25, 0.5794], ["Te", "4c", 0.2925, 0.25, 0.8312], ["Te", "4c", 0.3681, 0.25, 0.5274], ["Te", "4c", 0.4769, 0.25, 0.2834]]}}, "values": {"formation_energy_eV_per_atom": -1.852, "energy_above_hull_meV_per_atom": 0, "band_gap_eV": 1.03, "gap_is_direct": true, "least_direct_gap_eV": 1.03, "density_g_per_cm3": 6.16, "volume_Å3_per_atom": 36.53, "magnetic_order_without_4f_moments": "none", "formation_energy_with_spin_orbit_eV_per_atom": -1.836, "band_gap_with_spin_orbit_eV": 0.82, "least_direct_gap_with_spin_orbit_eV": 0.82, "dimensions_of_bonding": 3, "is_polar": false, "nearest_neighbours_Å": {"Sm–Te": 3.09, "Ba–Te": 3.55}, "neighbours": {"Ba": "8 Te at 3.55 to 3.76 Å", "Sm1 and Sm2": "6 Te at 3.09 to 3.16 Å [SmTe₆ octahedron, angles 83 to 103°]", "Te1 and Te3": "3 Sm at 3.09 to 3.14 Å and 2 Ba at 3.55 to 3.57 Å", "Te2": "3 Sm (2 at 3.15 and 1 at 3.16 Å) and 2 Ba at 3.56 Å", "Te4": "3 Sm (2 at 3.09 and 1 at 3.12 Å) and 2 Ba at 3.74 and 3.76 Å"}, "lowest_mixture_of_other_formulas": [{"formula": "Sm2Te3", "space_group": "Pnma", "share_of_atoms": 0.714, "formation_energy_eV_per_atom": -1.72, "structure_is_from": "the Materials Project"}, {"formula": "BaTe", "space_group": "Fm-3m", "share_of_atoms": 0.286, "formation_energy_eV_per_atom": -2.114, "structure_is_from": "the Materials Project"}], "energy_above_that_mixture_meV_per_atom": -19}, "measured": ["Measured at an unlisted temperature: a = 13.688 Å, b = 4.515 Å and c = 16.343 Å (Journal of Alloys and Compounds 303, 432, 2000; COD 1521654). The relaxed volume is 1.3% larger. In the measured cell, the relaxed fractional coordinates put every atom within 0.04 Å of its measured place.", "Measured: volume 36.07 Å³/atom (diffraction)."], "notes_on_the_results": {"notes": ["Through its 8 Te, Ba shares faces with 2 Ba and 2 Sm, edges with 5 Sm, and corners with 2 Ba and 8 Sm. Through its 6 Te, Sm1 shares faces with 2 Ba, edges with 4 Sm, and corners with 6 Ba and 4 Sm (Sm–Te–Sm 118 to 133°). Through its 6 Te, Sm2 shares edges with 5 Ba and 4 Sm, and corners with 2 Ba and 4 Sm (Sm–Te–Sm 118 to 133°).", "The relaxed crystal is itself among the listed phases, one from the Materials Project, and the Materials Project or the COD lists a sample in its space group.", "No moments survive from a start with parallel spins.", "The band gap is direct, at Γ.", "In VASP's r²SCAN, the gap with spin–orbit coupling is 0.85 eV, against 1.06 eV without it. Its band edges weren't searched for again with spin–orbit coupling, so its gap with that may be too wide."]}, "run_times": {"relaxation_and_ground_state": ["The learned potential PET-OMat, first guess at the structure, which DFT may not use (28 atoms): 7 s on 4 vCPUs (Intel Xeon).", "Our DFT code, r²SCAN+rVV10 single point (28 atoms, 12 k-points, spin-polarised): 48 s on 4 vCPUs (AMD EPYC 9R45).", "Our DFT code, r²SCAN+rVV10 relaxation, 2 runs (28 atoms): 55 s (48 k-points, 2 steps) and 2.0 min (12 k-points, 6 steps) on 4 vCPUs.", "Our DFT code, r²SCAN+rVV10 single point with band energies (28 atoms, 12 k-points, bands at 76 k-points): 40 s on 16 vCPUs (AMD EPYC).", "Our DFT code, r²SCAN+rVV10 single point with band energies, 2 runs (28 atoms, 12 k-points): 53 s (bands at 7 k-points) and 63 s (bands at 12 k-points) on 4 vCPUs (Intel Xeon 6975P-C)."]}}